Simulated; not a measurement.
{"formula": "CaLa2MgCo", "space_group": "P4/mmm", "property": "relaxed structure and formation energy", "method": {"name": "r²SCAN", "program": "dft", "known_error": "On alloys and other crystals with few anions or none in our tests, it missed measured formation enthalpies by 0.05 eV per atom and volumes by 1.5% on average. Its competing phases and elements may have used any of our builds. Put on one zero, their energies agreed within 0.13 meV per atom in nine of ten, but about one magnetic run in fifty ended in another state."}, "notes": ["A learned potential took the relaxation's first steps, and DFT finished it. No distortion of lower symmetry was looked for, except any that an order of spins or orbitals brings, so the crystal may be unstable against one.", "The hull is built from a list of measured and predicted phases of these elements, in the same method. Most of those were relaxed by a learned potential and then loosely by DFT, which in a few left the potential's cell as it was.", "In our tests the cohesive energies of 22 transition metals missed by 0.4 eV per atom on average, and a compound carries its elements' errors in proportion.", "The states at the Fermi level are averaged over about 0.1 eV.", "Our list of phases has no other structure of this formula, so none was compared.", "r²SCAN puts the magnetic metals Cr, Fe and Co too low in energy beside many of their compounds, so one that has been made can seem unstable, most of all where that element is among its competing phases. In our tests, the formation energies of CoSb, Co₂P, Zr₂Co, HfCo₂, FeGe, FeSi and Cr₃Si lay about 0.1 to 0.2 eV per atom above measured ones, but those of Pt's alloys with Cr or Fe (CrPt₃, FePt, FePt₃ and Fe₃Pt) lay about as far below."], "values": {"formation_energy_eV_per_atom": 0.008, "energy_above_hull_meV_per_atom": 88, "cohesive_energy_eV_per_atom": 3.27, "band_gap_eV": 0.0, "states_at_fermi_level_per_eV_per_atom": 0.75, "unenhanced_sommerfeld_coefficient_mJ_per_K2_per_mol_of_atoms": 1.76, "density_g_per_cm3": 4.39, "volume_Å3_per_atom": 30.32, "magnetic_order": "none", "dimensions_of_bonding": 3, "is_polar": false, "nearest_neighbours_Å": {"La–Co": 2.65, "Mg–Co": 2.69, "Ca–Mg": 3.75}, "neighbours": {"Ca": "4 Mg at 3.75 Å and 8 La at 3.78 Å [cuboctahedron]", "La": "2 Co at 2.65 Å (180° apart), 4 La at 3.75 Å, 4 Ca at 3.78 Å and 4 Mg at 3.78 Å", "Mg": "2 Co at 2.69 Å (180° apart) and 4 Ca at 3.75 Å", "Co": "4 La at 2.65 Å and 2 Mg at 2.69 Å"}, "lowest_mixture_of_other_formulas": [{"formula": "CaLaMg2", "space_group": "Fm-3m", "share_of_atoms": 0.4, "formation_energy_eV_per_atom": -0.12, "structure_is_from": "the Materials Project"}, {"formula": "LaCo", "space_group": "P6_3/mmc", "share_of_atoms": 0.333, "formation_energy_eV_per_atom": -0.07, "structure_is_from": "our own calculations"}, {"formula": "La4Co", "space_group": "I4_1/amd", "share_of_atoms": 0.167, "formation_energy_eV_per_atom": -0.05, "structure_is_from": "Alexandria"}, {"formula": "Ca", "share_of_atoms": 0.1}], "energy_above_that_mixture_meV_per_atom": 88}, "structure": {"cell": {"a": 5.308, "c": 5.38}, "sites": [["Ca", "1a", 0, 0, 0], ["La", "2e", 0, 0.5, 0.5], ["Mg", "1c", 0.5, 0.5, 0], ["Co", "1d", 0.5, 0.5, 0.5]], "relaxed_in": "r²SCAN", "before_relaxation": {"source": "a calculated one from the Alexandria database", "space_group": "P4/mmm", "cell": {"a": 5.351, "c": 5.351}, "sites": [["Ca", "1a", 0, 0, 0], ["La", "2e", 0, 0.5, 0.5], ["Mg", "1c", 0.5, 0.5, 0], ["Co", "1d", 0.5, 0.5, 0.5]]}}, "notes_on_the_results": {"notes": ["The formation energy is relative to fcc Ca, double hcp La, hcp Mg and ferromagnetic fcc Co (lower in r²SCAN than its usual form).", "No lower state came from starting with parallel or opposed spins."]}, "run_times": {"relaxation_and_ground_state": ["The learned potential PET-OMat, first guess at the structure, which DFT may not use (5 atoms): 7 s on 4 vCPUs (Intel Xeon).", "r²SCAN single point, 10 runs: from 8 s (5 atoms, 288 k-points, light settings) to 30 s (10 atoms, 144 k-points, spin-polarised, light settings) on 4 vCPUs (AMD EPYC), summing to 2.8 min.", "r²SCAN relaxation (5 atoms, 250 k-points, 4 steps): 15 s on 4 vCPUs (AMD EPYC).", "r²SCAN single point with band energies (5 atoms, 288 k-points, bands at 153 k-points): 13 s on 4 vCPUs (AMD EPYC).", "Together these used 14 vCPU-minutes."]}}